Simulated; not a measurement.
{"formula": "BaSrSi", "space_group": "P4/nmm", "property": "band gap under pressure", "method": {"name": "r²SCAN, from cells of slightly less and more volume with the shape and atoms relaxed, at 0 K", "program": "dft", "known_error": "In our tests of r²SCAN on nine mostly stiff crystals without moments, the gap's dE/d ln V was on average 1.0 eV from the measured one and its dE/dP 7 meV per GPa, though a soft crystal's error per GPa can be many times that."}, "caution": "The crystal's structure or ground state is in some doubt; see the notes after the results.", "structure": {"origin_choice": 2, "cell": {"a": 5.252, "c": 8.106}, "sites": [["Ba", "2c", 0.25, 0.25, 0.373], ["Sr", "2a", 0.75, 0.25, 0], ["Si", "2c", 0.25, 0.25, 0.7717]], "relaxed_in": "r²SCAN", "starting_structure": "a calculated one from the Alexandria database"}, "values": {"gap_slope_with_pressure_meV_per_GPa": -81.2, "gap_slope_with_log_volume_eV": 2.1, "least_direct_gap_slope_with_log_volume_eV": 2.1, "hydrostatic_bulk_modulus_GPa": 25.9}, "ground_state": {"method": "r²SCAN", "program": "dft", "energy_above_hull_meV_per_atom": 37, "band_gap_eV": 0.08, "magnetic_order": "none"}, "notes_on_the_results": {"notes": ["With 1% less and more volume (steps of 0.01 in ln V), and the shape and atoms relaxed, the pressure changes by +0.26 and −0.25 GPa, which is a bulk modulus of 25.9 GPa. Each 1% of volume changes a by 0.42% and c by 0.16%.", "The r²SCAN gap changes by −21 meV when squeezed and by +21 meV when stretched, so dE/d ln V is 2.10 eV and dE/dP is −81.2 meV per GPa.", "The gap stays direct, so the least direct gap has nearly the same slope.", "The remaining notes are on the crystal's structure and ground state.", "The crystal lies 37 meV per atom above another structure of this formula, one built by analogy with a form of BaCaSi, in space group Pnma.", "In r²SCAN, a gap as narrow as this crystal's is often half the real one, or less."]}, "run_times": {"this_property": ["r²SCAN relaxation in a fixed cell, 5 runs (6 atoms, 384 k-points): from 5 s (1 step) to 12 s (4 steps) on 16 vCPUs, summing to 38 s.", "r²SCAN single point with band energies, 2 runs (6 atoms, 192 k-points, bands at 123 k-points): 12 s each on 4 vCPUs (AMD EPYC).", "Together these used 12 vCPU-minutes."]}}